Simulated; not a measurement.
{"formula": "C16H26Cl2CoN2O2", "space_group": "P-1", "property": "effective masses", "method": {"name": "r²SCAN+rVV10 without spin–orbit coupling or phonons, as the bare bands' conductivity masses, averaged over each edge's carriers at 300 K", "program": "The DFT code and BoltzTraP2 26.3.1"}, "notes": ["A carrier's mass is the harmonic mean over directions.", "The distance to the next band is the least at one k-point, among the states within 0.1 eV of the edge.", "A density-of-states mass is that of one band with both spins which would hold as many carriers.", "The moments are held in their order, which a real crystal may have lost at 300 K. Another order, even of nearly the same energy, can halve or double a heavy mass.", "Values are capped at 50 mₑ. A heavier mass is only rough, and the interpolation's noise can make it far too light.", "Coordinates of k are in the reciprocal axes of the conventional cell.", "The remaining notes are on the crystal's structure and ground state.", "Without a U, the gap in r²SCAN+rVV10 of a compound with moments on an open d shell can be several times too narrow.", "r²SCAN+rVV10 can choose the wrong magnetic order, or give one to a crystal that really has none."], "caution": "Some of these results are doubtful; see the notes after them.", "values": {"electron_mass_mₑ": "over 50", "electron_masses_by_direction_mₑ": {"along a": 31, "normal to the ac plane": "over 50", "normal to the ab plane": "over 50"}, "electron_density_of_states_mass_mₑ": 10, "effective_density_of_conduction_states_at_300_K_per_cm3": 8.2e+20, "conduction_bottom_at": "zone-boundary point k = (0.5, 0, 0)", "distance_to_the_next_conduction_band_of_its_spin_eV": 1.13, "distance_to_the_conduction_bottom_of_the_other_spin_eV": 1.64, "hole_mass_mₑ": 6.2, "hole_masses_by_direction_mₑ": {"at 22° from [110]": 4.8, "at 13° from c": 5.5, "at 21° from the normal to the bc plane": 10}, "hole_density_of_states_mass_mₑ": 3.4, "effective_density_of_valence_states_at_300_K_per_cm3": 1.6e+20, "valence_top_at": "zone-boundary point k = (0, 0, 0.5)", "distance_to_the_next_valence_band_of_its_spin_eV": 0.08, "distance_to_the_valence_top_of_the_other_spin_eV": 0.05}, "structure": {"cell": {"a": 5.732, "b": 6.688, "c": 12.047, "alpha": 87.43, "beta": 82.89, "gamma": 72.53}, "sites": [["N", "2i", 0.2278, 0.7437, 0.0906], ["H", "2i", 0.0214, 0.7562, 0.5311], ["H", "2i", 0.1177, 0.3894, 0.7938], ["H", "2i", 0.0965, 0.7644, 0.7665], ["H", "2i", 0.2033, 0.6139, 0.0581], ["H", "2i", 0.2169, 0.385, 0.587], ["H", "2i", 0.3596, 0.8887, 0.4414], ["H", "2i", 0.3478, 0.5872, 0.825], ["H", "2i", 0.4037, 0.747, 0.0657], ["H", "2i", 0.3605, 0.2603, 0.3004], ["H", "2i", 0.3825, 0.9075, 0.6385], ["H", "2i", 0.4335, 0.8757, 0.8881], ["H", "2i", 0.4623, 0.8775, 0.2359], ["H", "2i", 0.4656, 0.6313, 0.6223], ["Co", "1a", 0, 0, 0], ["C", "2i", 0.0134, 0.3311, 0.741], ["C", "2i", 0.0658, 0.7513, 0.441], ["C", "2i", 0.068, 0.3273, 0.6255], ["C", "2i", 0.1779, 0.7426, 0.209], ["C", "2i", 0.2553, 0.826, 0.3905], ["C", "2i", 0.3128, 0.8212, 0.275], ["C", "2i", 0.2846, 0.7409, 0.7844], ["C", "2i", 0.4535, 0.7567, 0.6799], ["O", "2i", 0.2693, 0.9012, 0.8635], ["Cl", "2i", 0.2311, 0.237, 0.0441]], "relaxed_in": "r²SCAN+rVV10", "starting_structure": "a measured one from the Crystallography Open Database"}, "ground_state": {"method": "r²SCAN+rVV10", "program": "dft", "energy_above_hull_meV_per_atom": 126, "magnetic_order": "ferromagnetic", "kind_of_order_is_decided_in_this_method": false}, "notes_on_the_results": {"notes": ["Electrons, whose edge lies at the zone-boundary point k = (0.5, 0, 0): 31.1 mₑ along a, 120 normal to the ac plane and 6100 normal to the ab plane, with a harmonic mean of 74. Their density-of-states mass, that of one band with both spins which would hold as many carriers as all their valleys do, is 10.2 mₑ. At the edge's own wavevector, the next band of its spin lies 1.28 eV higher. Among the states within 0.1 eV of the edge, that vertical distance falls to about 1.13 eV. The other spin's edge lies about 1.64 eV higher.", "The gap of these bands, 1.75 eV, is well under HSE06's, 3.89, but HSE06 can overstate the gaps of such compounds, so either may be the nearer.", "The remaining notes are on the crystal's structure and ground state.", "Its volume ends 5% smaller than in the measured structure from which it began. The calculation leaves out thermal and zero-point expansion.", "The magnetic order is undecided, since the lowest states are too close to rank with confidence.", "The gap depends on the order: in r²SCAN+rVV10 and on the same k-points, another state, with opposed spins and no net moment, has a gap that is 0.10 eV wider."], "on_the_method": {"known_error": "We have no test on magnets or on crystals of molecules or on bands as narrow as its electrons' and holes', whose masses depend strongly on the functional, and whose real carriers often hop as small polarons."}}, "run_times": {"this_property": ["r²SCAN+rVV10 single point with band energies, 5 runs (49 atoms, 120 k-points, spin-polarised): from 48 s (bands at 20 k-points) to 2.4 min (bands at 293 k-points) on 16 vCPUs, summing to 6.8 min.", "BoltzTraP2, band interpolation and Boltzmann transport (49 atoms, 4 bands, 337 irreducible k-points): 4 s on 4 vCPUs (Intel Xeon).", "Together these used 1.8 vCPU-hours."]}}